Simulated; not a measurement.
{"formula": "Na4Sn2Si3O12", "space_group": "R-3c", "property": "Bader charges", "method": {"name": "r²SCAN, with Bader's analysis of the density", "program": "our DFT code", "known_error": "In our tests on over 100 crystals, our DFT code's and VASP's mean charges of an element differed by 0.01 e in the median, and by about 0.3 e at most, in perchlorates, where our DFT code's match a calculation with all the electrons."}, "notes": ["A Bader charge is not an oxidation state: in a salt it's usually smaller, and in an alloy it also counts how the atoms share the space.", "Our own script averages the atoms' charges, and gives any maximum of the density on a bond between two like atoms of a non-metal or metalloid to those atoms.", "The values leave out spin–orbit coupling.", "The remaining notes are on the crystal's structure and ground state.", "The gap in r²SCAN is typically 20 to 30% too narrow, by our tests."], "structure": {"cell": {"a": 9.07, "c": 21.816}, "sites": [["Na", "6b", 0, 0, 0], ["Na", "18e", 0.3686, 0, 0.25], ["Sn", "12c", 0, 0, 0.1456], ["Si", "18e", 0.7054, 0, 0.25], ["O", "36f", 0.0203, 0.1839, 0.4157], ["O", "36f", 0.024, 0.2066, 0.689]], "relaxed_in": "r²SCAN", "starting_structure": "a calculated one from the Materials Project"}, "values": {"mean_charges_e": {"Na": 0.89, "Sn": 2.7, "Si": 3.32, "O": -1.58}, "mean_basin_volumes_Å3": {"Na": 8.8, "Sn": 9.6, "Si": 2.8, "O": 16.4}}, "ground_state": {"method": "r²SCAN", "program": "our DFT code", "energy_above_hull_meV_per_atom": 5, "magnetic_order": "none"}, "run_times": {"this_property": ["Our DFT code, r²SCAN single point with Bader charges (42 atoms, 80 k-points): 16 s on 16 vCPUs (AMD EPYC)."]}}